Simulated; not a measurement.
{"formula": "ZnS", "space_group": "P3m1", "property": "spin–orbit splittings at the band edges", "method": {"name": "r²SCAN with spin–orbit coupling", "program": "dft", "known_error": "In our tests on 11 semiconductors with no atom heavier than tellurium, r²SCAN's split-off energies were typically 5% under the measured ones (in Carrier and Wei, arXiv:cond-mat/0403409), while its gaps are usually too narrow, and its spin splittings have had only one test against measurement (Sakano et al., arXiv:1205.3005)."}, "notes": ["The bands, and so the gap, were made self-consistent with spin–orbit coupling, with no atom moved.", "The remaining notes are on the crystal's structure and ground state.", "The gap in r²SCAN is typically 20 to 30% too narrow, by our tests."], "values": {"r²SCAN_gap_without_the_coupling_eV": 2.72, "r²SCAN_gap_with_the_coupling_eV": 2.7, "valence_top_at": "Γ", "conduction_bottom_at": "Γ", "valence_spin_splitting_meV": 0, "valence_spin_splitting_coefficient_α_eV_Å": "under 0.05", "conduction_spin_splitting_meV": 0, "conduction_spin_splitting_coefficient_α_eV_Å": "under 0.05"}, "measured": ["Measured on ZnS (phase not stated): band gap 3.6 eV (300 K).", "Measured on ZnS (sphalerite, F-43m): band gap 3.6 eV.", "Measured on ZnS (phase not stated): band gap 3.8 eV (n-type)."], "structure": {"cell": {"a": 3.81, "c": 56.043}, "sites": [["Zn", "1a", 0, 0, 0], ["Zn", "1a", 0, 0, 0.1112], ["Zn", "1a", 0, 0, 0.2224], ["Zn", "1a", 0, 0, 0.389], ["Zn", "1a", 0, 0, 0.5002], ["Zn", "1a", 0, 0, 0.6667], ["Zn", "1a", 0, 0, 0.8334], ["Zn", "1b", "1/3", "2/3", 0.0556], ["Zn", "1b", "1/3", "2/3", 0.2779], ["Zn", "1b", "1/3", "2/3", 0.4446], ["Zn", "1b", "1/3", "2/3", 0.6112], ["Zn", "1b", "1/3", "2/3", 0.7778], ["Zn", "1b", "1/3", "2/3", 0.889], ["Zn", "1c", "2/3", "1/3", 0.1668], ["Zn", "1c", "2/3", "1/3", 0.3334], ["Zn", "1c", "2/3", "1/3", 0.5557], ["Zn", "1c", "2/3", "1/3", 0.7223], ["Zn", "1c", "2/3", "1/3", 0.9445], ["S", "1a", 0, 0, 0.0696], ["S", "1a", 0, 0, 0.1808], ["S", "1a", 0, 0, 0.3473], ["S", "1a", 0, 0, 0.4585], ["S", "1a", 0, 0, 0.6251], ["S", "1a", 0, 0, 0.7917], ["S", "1a", 0, 0, 0.9584], ["S", "1b", "1/3", "2/3", 0.0139], ["S", "1b", "1/3", "2/3", 0.2363], ["S", "1b", "1/3", "2/3", 0.4029], ["S", "1b", "1/3", "2/3", 0.5696], ["S", "1b", "1/3", "2/3", 0.7361], ["S", "1b", "1/3", "2/3", 0.8473], ["S", "1c", "2/3", "1/3", 0.1251], ["S", "1c", "2/3", "1/3", 0.2918], ["S", "1c", "2/3", "1/3", 0.514], ["S", "1c", "2/3", "1/3", 0.6806], ["S", "1c", "2/3", "1/3", 0.9029]], "relaxed_in": "r²SCAN", "starting_structure": "a calculated one from the Materials Project"}, "ground_state": {"method": "r²SCAN", "program": "dft", "energy_above_hull_meV_per_atom": 0, "magnetic_order": "none"}, "notes_on_the_results": {"notes": ["Without the coupling, the conduction edge at Γ has three levels within 229 meV. With it, the second pair of levels there lies 221 meV higher than the first, and the third 228 meV higher. The closest fit to one threefold level has a split-off energy of under 1 meV. That doesn't count as a value, since unrelated levels can fit so small an energy by chance.", "Without the coupling, the valence edge isn't a threefold level that lies clear of the other bands, so it gets no split-off energy.", "Spins at the valence edge: the band's two branches lie within 1 meV of each other. Near Γ they have no splitting that is linear in k, or one with a coefficient under 0.05 eV Å.", "Spins at the conduction edge: the band's two branches lie within 1 meV of each other. Near Γ they have no splitting that is linear in k, or one with a coefficient under 0.05 eV Å."]}, "run_times": {"this_property": ["r²SCAN+SOC single point with band energies (36 atoms, 36 k-points, with a search for the band edges over many further k-points): 3.1 min on 16 vCPUs (AMD EPYC)."]}}